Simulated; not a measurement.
{"formula": "SrMg2", "space_group": "P6_3/mmc", "property": "optical response and colour of a metal", "method": {"name": "r²SCAN", "program": "dft", "known_error": "In our tests on 21 metals, its reflectance near 633 nm missed the measured one by 4 percentage points in the median, but by 19 to 28 in copper, TiN and AuAl₂, and in an earlier test by 38 in VN."}, "notes": ["The spectrum is that of independent particles, without local fields or spin–orbit coupling. The free electrons' damping isn't calculated, but taken as 0.1 eV. The transitions between bands are smeared by 0.1 eV, and their lifetimes, which would smooth peaks and dips, are left out.", "A reflectance is a flat surface's at normal incidence, and the colour is that of its mirror reflection in daylight. They and ε are means over polarisations. The film is free-standing and has that mean ε, and the sunlight is AM1.5G. The sphere is far smaller than the wavelength, and a value for a range is a mean over photon energy. The dip is the lowest clear local minimum from 390 to 750 nm, and its place is only rough.", "The lowest plasmon is taken as the first energy at which ε₁ rises through zero with an ε₂ under 2, or under 5 if that zero is sharp. The strongest peak of energy loss can lie far higher. Over 8 eV ε₁ often grazes zero, so the plasmon can be many eV wide, and another zero could have counted. Its energy hasn't been tested against measurement."], "values": {"unscreened_plasma_energy_of_free_electrons_eV": 3.61, "least_unscreened_plasma_energy_over_polarisations_eV": 3.46, "polarisation_of_plasmon_and_onset": "none, as they are those of the mean ε", "lowest_plasmon_eV": 9.48, "interband_onset_eV": null, "reflectance_percent": {"450 nm": 66, "550 nm": 66, "633 nm": 80, "650 nm": 81}, "permittivity_at_633_nm": {"ε1": -13, "ε2": 6.0}, "dip_in_reflectance": {"wavelength_nm": 520, "reflectance_percent": 62}, "interband_ε2": {"0.5 eV": 80, "0.75 eV": 58, "1 eV": 45, "1.25 eV": 24, "1.5 eV": 14, "2 eV": 5.5, "3 eV": 4.8, "5 eV": 1.9}, "plasmonic_quality_−ε1/ε2_at_633_nm": 2.1, "colour_CIELAB": {"L*": 87, "a*": 8, "b*": 4, "C*": 9}, "sunlight_absorbed_by_an_opaque_piece_percent": 24, "daylight_through_a_10_nm_film_percent": 47, "width_of_hyperbolic_range_eV": 0.0, "absorption_of_a_small_sphere_in_water_um2_per_um3": {"400 to 700 nm": 32, "700 to 1350 nm": 3.1}, "mean_interband_ε2_from_800_to_2500_nm": 42}, "structure": {"cell": {"a": 6.462, "c": 10.423}, "sites": [["Sr", "4f", "1/3", "2/3", 0.0605], ["Mg", "2a", 0, 0, 0], ["Mg", "6h", 0.8341, 0.6682, 0.25]], "relaxed_in": "r²SCAN", "starting_structure": "a calculated one from the Materials Project"}, "ground_state": {"method": "r²SCAN", "program": "dft", "energy_above_hull_meV_per_atom": 0, "magnetic_order": "none"}, "notes_on_the_results": {"notes": ["The free electrons' plasma energy is 3.61 eV (3.7 across c and 3.5 along c). With the transitions between bands, the lowest plasmon lies at 9.48 eV, where the mean ε₁ rises through zero and ε₂, with the free electrons' part, is 0.19.", "Up to 8 eV, the mean ε₂ of the transitions between bands has a local peak of 7.3 at 2.4 eV. It is already over 1 at 0.3 eV, the lowest energy that is looked at, so no onset is given. A clear window, in which it stays under 1 just above the plasmon, is looked for only where the plasmon lies under 5 eV.", "At 633 nm, depending on the polarisation, it reflects 79% across c and 83% along c, a contrast of 4 points.", "Between 0.5 and 5 eV, a small sphere of it in water absorbs with its most prominent peak at 4.59 eV, where its cross-section for each volume is 203 μm² per μm³ and ε is −3.0 + 2.0i for the polarisation that absorbs most. The sphere's plasmon needs ε₁ near −3.5 and a small ε₂."]}, "run_times": {"this_property": ["r²SCAN single point with independent-particle optics (12 atoms, 245 k-points, 121 empty bands): 24 min on 4 vCPUs (AMD EPYC)."]}}